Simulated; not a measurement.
{"formula": "Tl2In3I5", "space_group": "C2/m", "property": "electric field gradients and quadrupole couplings", "method": {"name": "r²SCAN+rVV10", "program": "dft", "known_error": "In our tests on 74 crystals, 83 quadrupole couplings of various elements lay typically 10% from the measured ones, and within 25% four times in five, though small ones can be far off."}, "notes": ["The gradients are for atoms at rest. Vzz is the tensor's principal value of largest size. A coupling is the size of eQVzz/h, for the isotope's tabulated quadrupole moment Q (Stone, IAEA, INDC(NDS)-0833, 2021). A site's number counts its element's sites in the structure's order.", "Spin–orbit coupling is left out, which can move the gradients at and beside Tl, In and I. In our tests it moved some heavy elements' by next to nothing, and Bi's in Bi₂Se₃ by over half.", "We haven't compared a gradient at Tl with measurement, so the known error doesn't cover it.", "The remaining notes are on the crystal's structure and ground state.", "Without spin–orbit coupling, the gap in r²SCAN+rVV10 of a halide of Tl or Pb is typically about 10% too narrow.", "With spin–orbit coupling a gap in r²SCAN+rVV10 is usually too narrow, so it needn't be nearer the real one than the gap without."], "values": {"sites": {"Tl": {"Vzz_1e21_V_per_m2": -0.35, "asymmetry": 0.59}, "In1": {"Vzz_1e21_V_per_m2": 0.37, "asymmetry": 0.13, "isotope": "115In", "quadrupole_coupling_size_MHz": 6.89, "highest_NQR_line_MHz": 1.15}, "In2": {"Vzz_1e21_V_per_m2": 0.054, "asymmetry": 0.53, "isotope": "115In", "quadrupole_coupling_size_MHz": 1.02, "highest_NQR_line_MHz": 0.165}, "I1": {"Vzz_1e21_V_per_m2": 2.6, "asymmetry": 0.26, "Vzz_axis": "towards a neighbouring In", "isotope": "127I", "quadrupole_coupling_size_MHz": 43.3, "highest_NQR_line_MHz": 12.8}, "I2": {"Vzz_1e21_V_per_m2": 0.113, "asymmetry": 0.26, "Vzz_axis": "at 43° to its shortest bond (to In)", "isotope": "127I", "quadrupole_coupling_size_MHz": 1.87, "highest_NQR_line_MHz": 0.554}, "I3": {"Vzz_1e21_V_per_m2": -1.34, "asymmetry": 0.35, "Vzz_axis": "along its bonds to In and Tl", "isotope": "127I", "quadrupole_coupling_size_MHz": 22.3, "highest_NQR_line_MHz": 6.54}}}, "structure": {"cell": {"a": 16.217, "b": 4.89, "c": 11.959, "beta": 119.46}, "sites": [["Tl", "4i", 0.3991, 0, 0.6014], ["In", "2a", 0, 0, 0], ["In", "4i", 0.1976, 0, 0.8], ["I", "2c", 0, 0, 0.5], ["I", "4i", 0.2011, 0, 0.2971], ["I", "4i", 0.3994, 0, 0.0976]], "relaxed_in": "r²SCAN+rVV10", "starting_structure": "a calculated one from the Alexandria database"}, "ground_state": {"method": "r²SCAN+rVV10", "program": "dft", "energy_above_hull_meV_per_atom": 46, "magnetic_order": "none"}, "notes_on_the_results": {"notes": ["By Löwdin's projections, I1's p orbital along the axis of Vzz holds 1.73 electrons, and the two across it 1.74 each on average; I2's p orbital along the axis of Vzz holds 1.74 electrons, and the two across it 1.74 each on average; I3's p orbital along the axis of Vzz holds 1.74 electrons, and the two across it 1.73 each on average. These counts move charge from anions to cations, so they compare only between sites with like neighbours, and to about 0.03 electron. In our tests an imbalance of under 0.2 electron followed the gradient poorly."]}, "run_times": {"this_property": ["r²SCAN+rVV10 single point with electric field gradients (10 atoms, 108 k-points): 15 s on 16 vCPUs (Intel Xeon).", "r²SCAN+rVV10 single point (10 atoms, 108 k-points): 16 s on 16 vCPUs (Intel Xeon).", "Together these used 8.3 vCPU-minutes."]}}